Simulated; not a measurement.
{"formula": "C20H11Br2NO2", "space_group": "P-1", "property": "orbital make-up of the electronic states", "method": {"name": "r²SCAN+rVV10, with Löwdin's projections of the states", "program": "our DFT code", "known_error": "In our tests on 61 crystals, our DFT code and VASP agreed within 0.05 eV on a centre and 1 point on a share nine times in ten, but another choice of orbitals often changes a share by 10 to 60% of itself, and typically moves a centre by 0.1 eV, or by 0.3 for an early metal's d and 0.7 for a metal's p."}, "notes": ["Our DFT code projects the states on free atoms' orbitals, made orthogonal by Löwdin's method, and our own script averages over energy, so counts and shares are approximate.", "A shell's centre is the mean energy of the middle 80% of its filled states, over all its element's atoms, and its marks are the means around their 10% and 90% points. Its count includes its share of the bonds, so a formally empty shell has one too.", "What a shell has below the lowest energy that is counted, as in the 2s bands of N, O and F, is left out, so its count can be short.", "Energies are from the valence-band top, and states are counted down to −12 eV. A shell may have gaps between its marks, so its centre is a mean and needn't be a level. Weight in a distant band can pull a mark far out, and the centre too.", "The shares of the highest filled and the lowest empty state are means over any states that are degenerate with them. Those within 0.3 eV can differ, since a flatter band nearby can outweigh that state.", "The rest of the states lies in shells that aren't named, such as most elements' outer s, or in no orbital, as between the atoms.", "These states are calculated without spin–orbit coupling, which would split Br 4p."], "caution": "The crystal's structure or ground state is in some doubt; see the notes after the results.", "structure": {"cell": {"a": 9.077, "b": 9.661, "c": 11.008, "alpha": 67.58, "beta": 80.09, "gamma": 63.1}, "sites": [["C", "2i", 0.0235, 0.4214, 0.3573], ["C", "2i", 0.0505, 0.2679, 0.4571], ["C", "2i", 0.078, 0.9666, 0.6551], ["C", "2i", 0.0664, 0.895, 0.3572], ["C", "2i", 0.0856, 0.7412, 0.4557], ["C", "2i", 0.1281, 0.4405, 0.65], ["C", "2i", 0.1573, 0.4295, 0.2598], ["C", "2i", 0.163, 0.2776, 0.7397], ["C", "2i", 0.1997, 0.1216, 0.4752], ["C", "2i", 0.2123, 0.9759, 0.5709], ["C", "2i", 0.2147, 0.4959, 0.0352], ["C", "2i", 0.2542, 0.466, 0.5568], ["C", "2i", 0.2587, 0.6258, 0.9664], ["C", "2i", 0.2888, 0.3547, 0.0003], ["C", "2i", 0.314, 0.1503, 0.7399], ["C", "2i", 0.3718, 0.617, 0.8641], ["C", "2i", 0.4025, 0.3434, 0.8989], ["C", "2i", 0.4111, 0.331, 0.5632], ["C", "2i", 0.4403, 0.1775, 0.6526], ["C", "2i", 0.4427, 0.4757, 0.8301], ["H", "2i", 0.0901, 0.849, 0.7287], ["H", "2i", 0.0689, 0.2541, 0.8076], ["H", "2i", 0.1726, 0.8965, 0.2949], ["H", "2i", 0.3045, 0.1276, 0.4136], ["H", "2i", 0.3275, 0.8658, 0.5826], ["H", "2i", 0.338, 0.0269, 0.8089], ["H", "2i", 0.4077, 0.7175, 0.8137], ["H", "2i", 0.4593, 0.2321, 0.8743], ["H", "2i", 0.4395, 0.9246, 0.3424], ["H", "2i", 0.4669, 0.5333, 0.2483], ["H", "2i", 0.5052, 0.3558, 0.4956], ["O", "2i", 0.0971, 0.5069, 0.1333], ["O", "2i", 0.302, 0.3705, 0.2833], ["N", "2i", 0.2321, 0.612, 0.4641], ["Br", "2i", 0.1658, 0.8163, 0.0152], ["Br", "2i", 0.2331, 0.175, 0.0945]], "relaxed_in": "r²SCAN+rVV10", "starting_structure": "a measured one from the Crystallography Open Database"}, "values": {"filled_shells": {"C 2p": {"electrons_per_atom": 2.7, "centre_eV": -5.13, "lower_mark_eV": -9.8, "upper_mark_eV": -1.2}, "H 1s": {"electrons_per_atom": 0.7, "centre_eV": -5.96, "lower_mark_eV": -9.9, "upper_mark_eV": -3.4}, "O 2p": {"electrons_per_atom": 4.3, "centre_eV": -4.88, "lower_mark_eV": -8.7, "upper_mark_eV": -2.0}, "N 2p": {"electrons_per_atom": 3.5, "centre_eV": -3.55, "lower_mark_eV": -9.0, "upper_mark_eV": -0.7}, "Br 4p": {"electrons_per_atom": 5.0, "centre_eV": -2.95, "lower_mark_eV": -6.1, "upper_mark_eV": -1.4}}, "shares_within_0.3_eV_of_the_valence_band_top_percent": {"C 2p": 85, "N 2p": 11, "O 2p": 2, "Br 4p": 1, "the rest": 1}, "shares_within_0.3_eV_of_the_conduction_band_bottom_percent": {"C 2p": 75, "N 2p": 16, "O 2p": 6, "the rest": 3}, "shares_of_the_highest_filled_state_percent": {"C 2p": 85, "N 2p": 11, "O 2p": 2, "Br 4p": 1, "the rest": 1}, "shares_of_the_lowest_empty_state_percent": {"C 2p": 76, "N 2p": 14, "O 2p": 6, "the rest": 3}}, "ground_state": {"method": "r²SCAN+rVV10", "program": "our DFT code", "energy_above_hull_meV_per_atom": 290, "magnetic_order": "none"}, "notes_on_the_results": {"notes": ["The remaining notes are on the crystal's structure and ground state.", "In our tests on crystals of molecules, so narrow a gap in r²SCAN+rVV10 was typically 25 to 40% narrower than HSE06's, which may itself be too narrow."]}, "run_times": {"this_property": ["Our DFT code, r²SCAN+rVV10 single point with density of states (72 atoms, 3×3×3 k-mesh, 294-point k-mesh for the density of states): 3.5 min on 16 vCPUs (AMD EPYC)."]}}